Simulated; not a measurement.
{"formula": "Au", "space_group": "Fm-3m", "property": "relaxed structure and ground state", "method": {"name": "RPBE", "program": "dft", "in_general": "The crystal is relaxed with density functional theory in a plane-wave PAW code, using RPBE, a GGA functional, with spin. DFT starts from a learned potential's guess (PET-MAD or PET-OMat) where that lies near the starting structure, and from the starting structure too where the guess goes far. A few collinear magnetic orders are tried wherever a moment survives, and the relaxation keeps the starting symmetry unless such an order lowers it. All this is at 0 K, for perfectly ordered crystals, without zero-point energy, spin–orbit coupling, a Hubbard U or long-range dispersion forces."}, "values": {"volume_Å3_per_atom": 18.51, "density_g_per_cm3": 17.67, "formation_energy_eV_per_atom": 0.0, "band_gap_eV": 0.0, "magnetic_order": "none"}, "structure": {"cell": {"a": 4.199}, "sites": [["Au", "4a", 0, 0, 0]], "relaxed_in": "RPBE", "starting_structure": "a measured one from the Crystallography Open Database", "before_relaxation": {"space_group": "Fm-3m", "cell": {"a": 4.072}, "sites": [["Au", "4a", 0, 0, 0]]}}, "measured": ["Measured at 293 K: a = 4.072 Å (Suh et al., Journal of Materials Science, 1988; COD 9013035). The relaxed volume is 9.7% larger."], "notes_on_the_results": {"notes": ["Relaxed Au: space group Fm-3m, 1 atom in the primitive cell, 18.51 Å³ per atom, 17.67 g/cm³", "Neighbours: Au has 12 Au at 2.97 Å [cuboctahedron].", "Formation energy: 0.000 eV per atom, from fcc Au (space group Fm-3m).", "Magnetism: no moments. No lower state came from starting with parallel spins.", "Band gap (RPBE): none, so it is a metal. The density of states at the Fermi level, averaged over about 0.1 eV, is 0.29 per eV per atom."]}, "run_times": {"this_calculation": ["RPBE single point, 3 runs (1 atom): from 1 s (8×8×8 k-mesh, spin-polarised) to 1 s (14×14×14 k-mesh, light settings) on 4 vCPUs (Intel Xeon), summing to 3 s.", "RPBE relaxation, 2 runs (1 atom): 6 s (17×17×17 k-mesh, 6 steps) and 7 s (22×22×22 k-mesh, 4 steps) on 4 vCPUs (Intel Xeon).", "RPBE single point with band energies (1 atom, 13×13×13 k-mesh, bands at 332 k-points): 2 s on 4 vCPUs (Intel Xeon).", "Together these used 72 vCPU-seconds."]}}